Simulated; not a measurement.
{"material": "amorphous Si₇₃Al₂₇ oxynitride with 62% N", "nominal_atomic_percent": {"Al": 11.14, "N": 36.42, "O": 22.32, "Si": 30.12}, "how_its_cells_were_made": "The learned potential PET-MAD-S 1.6 cooled 6 melts of about 103 atoms (starting temperature 3800 to 4200 K) at 84 to 93 K/ps, with its pressure corrected to DFT's, to 45% of their starting temperature, and then to 300 K in a few ps. VASP, in r²SCAN+rVV10 without spin, then relaxed each glass's atoms and volume at 0 K. Springs kept the hot anions from pairing. So fast a quench leaves more disorder than a real glass has, and the composition may really crystallise or unmix.", "cell": "Number 1 of 6. One cell's values scatter about the glass's.", "atoms_in_the_cell": {"Al": 11, "N": 37, "O": 23, "Si": 31}, "structure": {"method": "A learned potential's quench, last relaxed in r²SCAN+rVV10 by our DFT code.", "cubic_cell_side_angstrom": 10.764, "positions_angstrom": {"Al": [[7.73, 6.46, 0.41], [2.8, 3.88, 3.73], [4.36, 5.49, 1.49], [4.58, 6.58, 6.65], [10.75, 6.1, 10.18], [3.43, 5.02, 9.21], [1.43, 4.66, 1.1], [1.53, 0.51, 9.68], [10.65, 7.54, 1.54], [0.11, 2.86, 9.2], [10.41, 3.72, 3.5]], "N": [[7.37, 6.9, 2.13], [1.42, 3.31, 2.49], [2.95, 10.57, 5.4], [3.23, 2.13, 4.32], [6.9, 6.72, 9.59], [9.79, 9.59, 5.16], [3.05, 4.68, 0.24], [2.35, 0.24, 2.76], [3.4, 7.5, 5.51], [10.29, 3.52, 7.61], [0.63, 6.96, 8.7], [9.82, 3.55, 5.19], [7.28, 1.54, 1.26], [3.38, 0.58, 9.1], [7.37, 9.25, 3.79], [6.37, 6.89, 6.84], [0.57, 9.23, 1.4], [9.13, 10.74, 0.01], [8.37, 6.12, 4.63], [4.8, 6.98, 0.56], [3.47, 5.55, 3.11], [9.43, 0.02, 2.64], [0.65, 1.16, 5.9], [6.98, 2.49, 9.88], [7.8, 0.24, 8.74], [10.7, 1.03, 8.89], [9.87, 5.31, 2.45], [4.38, 3.23, 9.25], [10.61, 4.21, 10.67], [9.37, 2.77, 2.28], [1.24, 9.06, 6.75], [4.86, 8.94, 9.76], [8.6, 5.75, 7.26], [5.36, 3.86, 1.12], [2.27, 4.96, 7.81], [1.85, 9.4, 9.43], [3.0, 2.46, 6.96]], "O": [[0.18, 5.89, 6.17], [3.34, 9.38, 1.09], [6.0, 9.21, 1.51], [3.83, 9.03, 7.48], [1.08, 6.41, 0.85], [6.18, 1.99, 7.39], [9.44, 6.99, 0.22], [5.13, 0.04, 3.78], [6.44, 4.48, 8.19], [3.29, 2.01, 1.0], [7.49, 1.25, 3.94], [9.63, 7.92, 2.99], [6.69, 10.65, 6.05], [9.97, 9.21, 8.52], [1.99, 4.27, 5.21], [1.86, 2.57, 9.47], [4.38, 4.86, 6.27], [4.36, 6.43, 8.6], [8.76, 1.4, 6.58], [5.05, 7.73, 3.42], [2.39, 8.18, 3.16], [7.92, 4.48, 0.67], [0.83, 1.01, 0.8]], "Si": [[7.36, 0.85, 7.19], [7.77, 6.58, 6.0], [6.03, 3.01, 8.61], [10.34, 10.6, 1.21], [0.32, 10.21, 5.86], [2.1, 9.41, 2.11], [7.13, 5.92, 8.12], [3.54, 7.14, 3.81], [2.97, 4.12, 6.47], [3.51, 9.66, 8.96], [6.45, 8.22, 2.74], [1.94, 1.69, 1.9], [5.29, 7.27, 9.7], [3.6, 0.51, 3.94], [8.72, 6.44, 3.09], [0.75, 8.67, 8.4], [9.45, 4.11, 1.24], [10.11, 2.3, 6.36], [7.69, 0.95, 10.39], [9.1, 9.43, 3.7], [2.38, 1.46, 5.73], [9.78, 4.71, 6.47], [6.8, 3.13, 0.7], [8.39, 1.41, 2.58], [2.88, 9.02, 6.17], [1.08, 6.0, 7.45], [6.64, 10.7, 4.42], [4.71, 8.7, 0.68], [4.02, 3.26, 0.27], [9.48, 10.66, 9.08], [3.19, 2.11, 8.58]]}}, "density": {"method": "The volume that VASP's r²SCAN+rVV10 gave after the learned potential's quench.", "known_error": "It was 4% from the measured density (root mean square) in 45 oxide glasses and dense films.", "g_per_cm3": 2.73}, "thermal_conductivity": {"method": "Calculated by the harmonic theory of Allen and Feldman, in r²SCAN+rVV10 without spin, by our plane-wave PAW DFT code. That relaxed the cell's atoms again at its volume, to 0.003 eV/Å, and found its force constants by perturbation theory, at 500 eV and Γ. They were interpolated to 4×4×4 wavevectors, with the long-ranged forces of the Born charges. A mode's diffusivity sums its couplings to the others by the heat flux, and we gave that sum's delta function a Gaussian's standard deviation of 1.7 meV, which is four spacings of the lower half of the modes. The modes have Bose–Einstein statistics, and the structure is frozen at every temperature. Anharmonicity, the long free paths of sound waves, any electrons' heat and a film's interfaces are left out.", "known_error": "It usually reads low, and it failed its check on films. For about 55 bulk oxide glasses at room temperature, it gave a median 0.8 of the measured value, and 0.65 to 1.1 for eight in ten. About a quarter of those were measured as diffusivities, which we multiplied by our own heat capacities. For 19 oxide and nitride films the median was 0.8 too, but that range was 0.5 to 1.6, and it predicted the changes between one laboratory's films no better than assuming none. In–Zn and In–Ga–Zn oxides read 0.45 to 0.75, and no oxide of Hf or Zr could be checked. Other temperatures are nearly unchecked, and the cold values can be much lower still, as Si₃N₄'s was at 100 K.", "at_300_k_w_per_m_k": 1.16, "along_x_y_and_z_at_300_k_w_per_m_k": [1.09, 1.19, 1.2], "by_temperature_w_per_m_k": {"100 K": 0.462, "150 K": 0.715, "200 K": 0.905, "250 K": 1.05, "300 K": 1.16, "400 K": 1.3, "500 K": 1.39, "600 K": 1.45}}, "dielectric_response": {"method": "Perturbation theory in r²SCAN+rVV10 by our DFT code, on a shifted 2×2×2 mesh, with the ions' part from the harmonic modes at Γ. One soft mode can dominate that part in a cell.", "known_error": "These weren't themselves checked against measurements. In 356 oxide cells both constants were a median 2% above those of a method in VASP, whose static constant erred by about 25% against measured oxides. That one was 1.6 to 1.8 times too high for five of nine films with much La or Zr, and only 0.4 to 0.6 of the four highest measured constants, those of Nb₂O₅, SrTa₂O₆, LaLuO₃ and a bismuth borate.", "electronic_dielectric_constant": 3.32, "static_dielectric_constant": 7.1, "mean_born_charges_e": {"Al": 2.71, "N": -2.23, "O": -1.94, "Si": 3.15}}, "run_times": ["r²SCAN+rVV10 relaxation, perturbation theory with a field and Allen–Feldman sums in our DFT code (102 atoms): 416 s on 16 vCPUs (AMD EPYC)."]}